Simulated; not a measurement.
{"formula": "VNiPd", "space_group": "Imm2", "property": "magnetic moments under pressure", "method": {"name": "r²SCAN, from cells of slightly less and more volume with the shape and atoms relaxed, at 0 K", "program": "dft", "known_error": "In our tests of r²SCAN on three strongly magnetic metals, the net moment's fall with pressure was within 12% of the measured one in two of them, but three times too small in YFe₂, and in 29 crystals whose d ln m/d ln V was 1 or more, another meta-GGA found no magnetic order in half, and typically differed by a factor of two in the rest."}, "notes": ["The remaining notes are on the crystal's structure and ground state.", "A non-collinear magnetic order, of which none was calculated, may be lower.", "r²SCAN can give a metal moments that are too large, or that the real one lacks, and can choose the wrong order."], "caution": "The crystal's structure or ground state is in some doubt; see the notes after the results.", "values": {"log_moment_slope_with_log_volume": 5.54, "hydrostatic_bulk_modulus_GPa": 202}, "structure": {"cell": {"a": 2.715, "b": 3.492, "c": 8.077}, "sites": [["V", "2a", 0, 0, 0], ["Ni", "2a", 0, 0, 0.3526], ["Pd", "2a", 0, 0, 0.677]], "relaxed_in": "r²SCAN", "starting_structure": "a calculated one from the Alexandria database"}, "ground_state": {"method": "r²SCAN", "program": "dft", "energy_above_hull_meV_per_atom": 54, "magnetic_order": "antiferromagnetic"}, "notes_on_the_results": {"notes": ["With 2% less and more volume (steps of 0.02 in ln V), and the shape and atoms relaxed, in the same magnetic order, the pressure changes by +4.26 and −3.83 GPa, which is a bulk modulus of 202 GPa. Each 1% of volume changes a by 0.44%, b by 0.18% and c by 0.38%.", "The integral of the spin density's size, which is 0.34 μB per atom, changes by −10.82% when squeezed and by +11.36% when stretched, so d ln m/d ln V is 5.54.", "The remaining notes are on the crystal's structure and ground state.", "In its magnetic order, a distortion shifts atoms by up to 0.03 Å, which is averaged out in the structure that is given."]}, "run_times": {"this_property": ["r²SCAN relaxation in a fixed cell, 9 runs (12 atoms, 600 k-points, spin-polarised): from 43 s to 1.7 min (both of those: 2 steps) on 16 vCPUs, summing to 9.9 min."]}}